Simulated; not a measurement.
{"formula": "Cs2MgSe2", "space_group": "Ibam", "property": "relaxed structure and formation energy", "method": {"name": "r²SCAN+rVV10", "program": "dft"}, "notes": ["A learned potential took the relaxation's first steps, and DFT finished it. No distortion of lower symmetry was looked for, except any that an order of spins or orbitals brings, so the crystal may be unstable against one.", "The hull is built from a list of measured and predicted phases of these elements, in the same method. Most of those were relaxed by a learned potential and then loosely by DFT, which in a few left the potential's cell as it was.", "The formation energy is relative to bcc Cs, hcp Mg and trigonal Se.", "Our list of phases has no other structure of this formula, so none was compared.", "The gap in r²SCAN+rVV10 is typically 20 to 30% too narrow, by our tests."], "values": {"formation_energy_eV_per_atom": -1.499, "energy_above_hull_meV_per_atom": 0, "cohesive_energy_eV_per_atom": 3.25, "band_gap_eV": 2.89, "gap_is_direct": false, "least_direct_gap_eV": 3.17, "density_g_per_cm3": 4.07, "volume_Å3_per_atom": 36.6, "magnetic_order": "none", "dimensions_of_bonding": 3, "is_polar": false, "nearest_neighbours_Å": {"Mg–Se": 2.59, "Cs–Se": 3.62}, "neighbours": {"Cs": "6 Se at 3.62 to 4.04 Å and 2 Mg at 3.76 Å", "Mg": "4 Se at 2.59 Å [MgSe₄ tetrahedron, angles 99 to 116°]", "Se": "2 Mg at 2.59 Å (81° apart) and 6 Cs at 3.62 to 4.04 Å"}, "shortest_distances_of_other_pairs_Å": {"Mg–Mg": 3.37}, "lowest_mixture_of_other_formulas": [{"formula": "Cs6MgSe4", "space_group": "P6_3mc", "share_of_atoms": 0.55, "formation_energy_eV_per_atom": -1.41, "structure_is_from": "Alexandria"}, {"formula": "Cs2Mg3Se4", "space_group": "Ibam", "share_of_atoms": 0.45, "formation_energy_eV_per_atom": -1.533, "structure_is_by_analogy": true}], "energy_above_that_mixture_meV_per_atom": -33}, "structure": {"cell": {"a": 7.577, "b": 14.327, "c": 6.742}, "sites": [["Cs", "8j", 0.1575, 0.3505, 0], ["Mg", "4a", 0, 0, 0.25], ["Se", "8j", 0.1822, 0.0981, 0]], "relaxed_in": "r²SCAN+rVV10", "before_relaxation": {"source": "a calculated one, made by putting other elements into a structure from the Materials Project or the Crystallography Open Database and relaxing it with the learned potential PET-OMat", "space_group": "Ibam", "cell": {"a": 7.745, "b": 14.597, "c": 6.851}, "sites": [["Cs", "8j", 0.1631, 0.352, 0], ["Mg", "4a", 0, 0, 0.25], ["Se", "8j", 0.1803, 0.0975, 0]]}}, "notes_on_the_results": {"notes": ["Through its 4 Se, Mg shares edges with 2 Mg. That count leaves out Cs.", "The relaxed crystal is itself among the listed phases, one from OQMD.", "No moments survive from a start with parallel spins.", "The band gap is indirect, from the zone-boundary point k = (0, 1, 0) to Γ. The least direct gap lies at Γ. Here k is in the reciprocal axes of the conventional cell."], "on_the_method": {"known_error": "On compounds with a large volume per atom in our tests, it missed measured formation enthalpies by 0.06 eV per atom and volumes by 1.7% on average. Its competing phases and elements may have used any of our builds. Put on one zero, their energies agreed within 0.13 meV per atom in nine of ten, but about one magnetic run in fifty ended in another state."}}, "run_times": {"relaxation_and_ground_state": ["r²SCAN+rVV10 single point (10 atoms, 32 k-points, spin-polarised): 21 s on 4 vCPUs (Intel Xeon).", "r²SCAN+rVV10 relaxation (10 atoms, 32 k-points, 6 steps): 24 s on 4 vCPUs (Intel Xeon).", "r²SCAN+rVV10 relaxation (10 atoms, 120 k-points, 2 steps): 11 s on 16 vCPUs (Intel Xeon).", "r²SCAN+rVV10 single point with band energies (10 atoms, 32 k-points, bands at 60 k-points): 11 s on 16 vCPUs (Intel Xeon).", "r²SCAN+rVV10 single point with band energies (10 atoms, 32 k-points, bands at 16 k-points): 25 s on 4 vCPUs (Intel Xeon).", "Together these used 11 vCPU-minutes."]}}